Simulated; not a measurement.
{"formula": "CrNi9Cu2", "space_group": "P4/mmm", "property": "orbital make-up of the electronic states", "method": {"name": "r²SCAN, with Löwdin's projections of the states", "program": "our DFT code", "known_error": "In our tests on 61 crystals, our DFT code and VASP agreed within 0.05 eV on a centre and 1 point on a share nine times in ten, but another choice of orbitals often changes a share by 10 to 60% of itself, and typically moves a centre by 0.1 eV, or by 0.3 for an early metal's d and 0.7 for a metal's p."}, "notes": ["Our DFT code projects the states on free atoms' orbitals, made orthogonal by Löwdin's method, and our own script averages over energy, so counts and shares are approximate.", "A shell's centre is the mean energy of the middle 80% of its filled states, over all its element's atoms, and its marks are the means around their 10% and 90% points. Its count includes its share of the bonds, so a formally empty shell has one too.", "Energies are from the Fermi level, and states are counted down to −12 eV, or −17 for Cr 3d. A shell may have gaps between its marks, so its centre is a mean and needn't be a level. Weight in a distant band can pull a mark far out, and the centre too.", "Densities of states are of both spins, and are converged to about 5%, except beside narrow peaks and in dips. Those at the Fermi level are averaged over about 0.1 eV, so beside a steep edge they take in its tail.", "The rest of the states lies in shells that aren't named, such as most elements' outer s, or in no orbital, as between the atoms. Most metals' empty p shells aren't projected on, so their neighbours' counts and shares take in part of that weight.", "The remaining notes are on the crystal's structure and ground state.", "r²SCAN puts the magnetic metals Cr, Fe and Co too low in energy beside many of their compounds, so one that has been made can seem unstable, most of all where that element is among its competing phases.", "r²SCAN can give a metal moments that are too large, or that the real one lacks, and can choose the wrong order."], "caution": "The crystal's structure or ground state is in some doubt; see the notes after the results.", "structure": {"cell": {"a": 3.503, "c": 10.525}, "sites": [["Cr", "1a", 0, 0, 0], ["Ni", "1c", 0.5, 0.5, 0], ["Ni", "2e", 0, 0.5, 0.5], ["Ni", "2h", 0.5, 0.5, 0.334], ["Ni", "4i", 0, 0.5, 0.1674], ["Cu", "2g", 0, 0, 0.3348]], "relaxed_in": "r²SCAN", "starting_structure": "a calculated one from the Alexandria database"}, "values": {"filled_shells": {"Cr 3d": {"electrons_per_atom": 5.1, "centre_eV": -2.32, "lower_mark_eV": -4.7, "upper_mark_eV": -0.4}, "Ni 3d": {"electrons_per_atom": 8.8, "centre_eV": -2.08, "lower_mark_eV": -4.1, "upper_mark_eV": -0.6}, "Cu 3d": {"electrons_per_atom": 9.7, "centre_eV": -3.07, "lower_mark_eV": -4.5, "upper_mark_eV": -1.2}}, "states_at_the_fermi_level_per_eV_per_atom": 0.72, "mean_states_per_eV_per_atom_in_ranges_from_the_fermi_level": {"−1.5 to 0 eV": 1.96, "−0.3 to 0 eV": 1.01, "0 to 0.3 eV": 1.0, "0 to 1.5 eV": 0.55}, "shares_at_the_fermi_level_percent": {"Ni 3d": 75, "Cr 3d": 11, "Cu 3d": 4, "the rest": 10}, "states_at_the_fermi_level_per_eV_per_atom_of_its_element": {"Cr 3d": 0.92, "Ni 3d": 0.73, "Cu 3d": 0.18}}, "ground_state": {"method": "r²SCAN", "program": "our DFT code", "energy_above_hull_meV_per_atom": 41, "magnetic_order": "ferromagnetic", "kind_of_order_is_decided_in_this_method": false}, "notes_on_the_results": {"notes": ["Within 1.5 eV of the Fermi level the density of states, per eV and atom and averaged over about 0.1 eV, is highest (2.77) at −0.95 eV. Within 1.5 eV of the Fermi level it is lowest (0.20) at +1.15 eV.", "The remaining notes are on the crystal's structure and ground state.", "The magnetic order is undecided, since the lowest states are too close to rank with confidence."]}, "run_times": {"this_property": ["Our DFT code, r²SCAN single point with density of states (12 atoms, 400 k-points, 2,527-point k-mesh for the density of states, spin-polarised): 2.1 min on 16 vCPUs (Intel Xeon)."]}}